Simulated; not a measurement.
{"formula": "RbBePO4", "space_group": "Pna2_1", "property": "electric field gradients and quadrupole couplings", "method": {"name": "r²SCAN", "program": "dft", "known_error": "In our tests on 74 crystals, 83 quadrupole couplings of various elements lay typically 10% from the measured ones, and within 25% four times in five, though small ones can be far off."}, "notes": ["The gradients are for atoms at rest. Vzz is the tensor's principal value of largest size. A coupling is the size of eQVzz/h, for the isotope's tabulated quadrupole moment Q (Stone, IAEA, INDC(NDS)-0833, 2021). A site's number counts its element's sites in the structure's order.", "The remaining notes are on the crystal's structure and ground state.", "The gap in r²SCAN is typically 20 to 30% too narrow, by our tests."], "values": {"sites": {"Rb": {"Vzz_1e21_V_per_m2": 4.29, "asymmetry": 0.61, "Vzz_axis": "at 73° to its shortest bond (to O)", "isotope": "87Rb", "quadrupole_coupling_size_MHz": 13.9, "highest_NQR_line_MHz": 7.34}, "Be": {"Vzz_1e21_V_per_m2": 0.082, "asymmetry": 0.78, "isotope": "9Be", "quadrupole_coupling_size_MHz": 0.106, "highest_NQR_line_MHz": 0.058}, "P": {"Vzz_1e21_V_per_m2": 0.52, "asymmetry": 0.29}, "O1": {"Vzz_1e21_V_per_m2": 10.2, "asymmetry": 0.03, "isotope": "17O", "quadrupole_coupling_size_MHz": 6.3, "highest_NQR_line_MHz": 1.89}, "O2": {"Vzz_1e21_V_per_m2": 9.9, "asymmetry": 0.11, "isotope": "17O", "quadrupole_coupling_size_MHz": 6.13, "highest_NQR_line_MHz": 1.83}, "O3": {"Vzz_1e21_V_per_m2": 9.39, "asymmetry": 0.15, "isotope": "17O", "quadrupole_coupling_size_MHz": 5.81, "highest_NQR_line_MHz": 1.74}, "O4": {"Vzz_1e21_V_per_m2": 9.32, "asymmetry": 0.15, "isotope": "17O", "quadrupole_coupling_size_MHz": 5.77, "highest_NQR_line_MHz": 1.72}}}, "structure": {"cell": {"a": 8.603, "b": 8.62, "c": 5.005}, "sites": [["Rb", "4a", 0.0033, 0.2036, 0], ["Be", "4a", 0.1782, 0.4111, 0.4923], ["P", "4a", 0.1851, 0.584, 0.9909], ["O", "4a", 0.0087, 0.5986, 0.9873], ["O", "4a", 0.2435, 0.2403, 0.414], ["O", "4a", 0.2396, 0.4612, 0.7871], ["O", "4a", 0.2418, 0.5359, 0.2706]], "relaxed_in": "r²SCAN", "starting_structure": "a calculated one from the Materials Project"}, "ground_state": {"method": "r²SCAN", "program": "dft", "energy_above_hull_meV_per_atom": 0, "magnetic_order": "none"}, "run_times": {"this_property": ["r²SCAN single point with electric field gradients (28 atoms, 108 k-points): 8 s on 16 vCPUs (AMD EPYC)."]}}